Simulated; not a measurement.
{"formula": "Ca4Mg4O(PO4)4F3", "space_group": "C2", "property": "effective masses", "method": {"name": "r²SCAN without spin–orbit coupling or phonons, as the bare bands' conductivity masses, averaged over each edge's carriers at 300 K", "program": "The DFT code and BoltzTraP2 26.3.1"}, "notes": ["A carrier's mass is the harmonic mean over directions.", "The distance to the next band is the least at one k-point, among the states within 0.1 eV of the edge.", "A density-of-states mass is that of one band with both spins which would hold as many carriers.", "The moments are held in their order, which a real crystal may have lost at 300 K. Another order, even of nearly the same energy, can halve or double a heavy mass.", "Values are capped at 50 mₑ. A heavier mass is only rough, and the interpolation's noise can make it far too light.", "Coordinates of k are in the reciprocal axes of the conventional cell.", "The remaining notes are on the crystal's structure and ground state.", "Where the moments lie on non-metals, the gap in r²SCAN can be far narrower than a hybrid functional's.", "r²SCAN can choose the wrong magnetic order, or give one to a crystal that really has none."], "caution": "Some of these results are doubtful; see the notes after them.", "values": {"electron_mass_mₑ": "over 50", "electron_masses_by_direction_mₑ": {"at 19° from [10−1]": "over 50", "along b": "over 50", "at 18° from [101]": "over 50"}, "electron_density_of_states_mass_mₑ": 13, "effective_density_of_conduction_states_at_300_K_per_cm3": 1.2e+21, "conduction_bottom_at": "zone-boundary point k = (1, 0, 0)", "distance_to_the_next_conduction_band_of_its_spin_eV": 4.62, "distance_to_the_conduction_bottom_of_the_other_spin_eV": 4.64, "hole_mass_mₑ": 12, "hole_masses_by_direction_mₑ": {"at 10° from [10−1]": 8.7, "along b": 15, "at 27° from [101]": 16}, "hole_density_of_states_mass_mₑ": 14, "effective_density_of_valence_states_at_300_K_per_cm3": 1.2e+21, "valence_top_at": "near k = (0.17, 0.06, −0.1)", "distance_to_the_next_valence_band_of_its_spin_eV": 0.0, "distance_to_the_valence_top_of_the_other_spin_eV": 0.02}, "structure": {"cell": {"a": 12.967, "b": 8.759, "c": 6.495, "beta": 95.39}, "sites": [["Ca", "2a", 0, 0, 0], ["Ca", "2b", 0, 0.4961, 0.5], ["Ca", "4c", 0.2452, 0.3225, 0.2443], ["Mg", "4c", 0.1249, 0.1586, 0.6235], ["Mg", "4c", 0.1278, 0.6594, 0.1227], ["P", "2a", 0, 0.3388, 0], ["P", "2b", 0, 0.8383, 0.5], ["P", "4c", 0.2483, 0.4801, 0.7475], ["O", "2a", 0, 0.7456, 0], ["O", "4c", 0.0604, 0.4384, 0.1675], ["O", "4c", 0.0605, 0.9389, 0.6664], ["O", "4c", 0.0766, 0.7312, 0.4017], ["O", "4c", 0.0789, 0.2325, 0.9073], ["O", "4c", 0.1704, 0.0851, 0.3404], ["O", "4c", 0.1695, 0.5893, 0.8358], ["O", "4c", 0.1894, 0.3798, 0.5783], ["O", "4c", 0.1962, 0.8779, 0.0832], ["F", "2b", 0, 0.242, 0.5], ["F", "4c", 0.2489, 0.0756, 0.7506]], "relaxed_in": "r²SCAN", "starting_structure": "a calculated one from the Alexandria database"}, "ground_state": {"method": "r²SCAN", "program": "dft", "energy_above_hull_meV_per_atom": 38, "magnetic_order": "ferromagnetic", "kind_of_order_is_decided_in_this_method": false}, "notes_on_the_results": {"notes": ["Electrons, whose edge lies at the zone-boundary point k = (1, 0, 0): 75 mₑ at 19° from [10−1], 170 along b and 350 at 18° from [101], with a harmonic mean of 140. Their density-of-states mass, that of one band with both spins which would hold as many carriers as all their valleys do, is 13.2 mₑ. At the edge's own wavevector, the next band of its spin lies 5.78 eV higher. Among the states within 0.1 eV of the edge, that vertical distance falls to about 4.62 eV. The other spin's edge lies about 4.64 eV higher.", "The gap of these bands, 1.93 eV, is well under HSE06's, 3.47, so their edges may be other states than the real ones, or have other shapes.", "The remaining notes are on the crystal's structure and ground state.", "The magnetic order is undecided, since the lowest states are too close to rank with confidence."], "on_the_method": {"known_error": "We have no test on magnets or on bands as narrow as its electrons' and holes', whose masses depend strongly on the functional, and whose real carriers often hop as small polarons."}}, "run_times": {"this_property": ["r²SCAN single point with band energies, 6 runs (32 atoms, 144 k-points, spin-polarised): from 38 s (bands at 1 k-point) to 4.3 min (bands at 296 k-points) on 16 vCPUs (AMD EPYC), summing to 17 min.", "BoltzTraP2, band interpolation and Boltzmann transport (32 atoms, 22 bands, 579 irreducible k-points): 10 s on 4 vCPUs (AMD EPYC).", "Together these used 4.6 vCPU-hours."]}}